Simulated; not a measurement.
{"formula": "Sr2HfRuO6", "space_group": "Fm-3m", "property": "electric field gradients and quadrupole couplings", "method": {"name": "r²SCAN", "program": "dft", "known_error": "In our tests on 74 crystals, none a known magnet or with a U, 83 quadrupole couplings lay typically 10% from the measured ones, but small ones can be far off, and in four salts with nearly degenerate d orbitals Fe's Mössbauer splittings were mostly 1.6 to 3 times too large."}, "notes": ["The gradients are for atoms at rest. Vzz is the tensor's principal value of largest size. A coupling is the size of eQVzz/h, for the isotope's tabulated quadrupole moment Q (Stone, IAEA, INDC(NDS)-0833, 2021).", "Spin–orbit coupling is left out, which can move the gradients at and beside Hf. In our tests it moved some heavy elements' by next to nothing, and Bi's in Bi₂Se₃ by over half.", "The gradients are those of the magnetic state, whose order, uneven filling of the orbitals or slight distortion can give a site a gradient or an asymmetry that the structure's symmetry forbids. Where it makes a site's atoms differ, the largest is given. An NQR line leaves out the hyperfine field of that order, which would split it.", "The remaining notes are on the crystal's structure and ground state.", "Without a U, r²SCAN can turn an insulating oxide or halide with moments into a metal.", "The magnetic orders were compared without spin–orbit coupling, which is strong on Ru, and can change which is lowest.", "r²SCAN can give a metal moments that are too large, or that the real one lacks, and can choose the wrong order."], "caution": "The crystal's structure or ground state is in some doubt; see the notes after the results.", "values": {"sites": {"Sr": {"Vzz_1e21_V_per_m2": 0.0}, "Hf": {"Vzz_1e21_V_per_m2": 0.0}, "Ru": {"Vzz_1e21_V_per_m2": 0.0}, "O": {"Vzz_1e21_V_per_m2": 4.59, "asymmetry": 0.0, "Vzz_axis": "along ⟨100⟩ (along its bonds to Hf and Ru)", "isotope": "17O", "quadrupole_coupling_size_MHz": 2.84, "highest_NQR_line_MHz": 0.853}}}, "structure": {"cell": {"a": 8.035}, "sites": [["Sr", "8c", 0.25, 0.25, 0.25], ["Hf", "4a", 0, 0, 0], ["Ru", "4b", 0.5, 0.5, 0.5], ["O", "24e", 0.2546, 0, 0]], "relaxed_in": "r²SCAN", "starting_structure": "a calculated one from the Alexandria database"}, "ground_state": {"method": "r²SCAN", "program": "dft", "energy_above_hull_meV_per_atom": 16, "magnetic_order": "ferromagnetic"}, "notes_on_the_results": {"notes": ["Among the atoms of O, Vzz lies along 3 different directions.", "By Löwdin's projections, O's p orbital along the axis of Vzz holds 1.57 electrons, and the two across it 1.70 each on average. These counts move charge from anions to cations, so they compare only between sites with like neighbours, and to about 0.03 electron. In our tests an imbalance of under 0.2 electron followed the gradient poorly.", "The remaining notes are on the crystal's structure and ground state.", "The Ru ions lie on a symmetry axis and, by a rough count from the net moment, may have their d level partly filled. Uniform strains that split it led to no clearly lower state, but no run started from a Jahn–Teller distortion that alternates from ion to ion. So r²SCAN could have missed a gap that needs such a distortion, or an order of the orbitals or charges."]}, "run_times": {"this_property": ["r²SCAN single point with electric field gradients (10 atoms, 15×15×15 k-mesh, spin-polarised): 21 s on 16 vCPUs (AMD EPYC).", "r²SCAN single point with electric field gradients (10 atoms, 11×11×11 k-mesh, spin-polarised): 34 s on 4 vCPUs (Intel Xeon).", "r²SCAN single point (10 atoms, 1,024 k-points, spin-polarised): 32 s on 4 vCPUs (AMD EPYC).", "Together these used 10 vCPU-minutes."]}}